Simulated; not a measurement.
{"reaction": "[Sc(HSO₄)(H₂O)₆]²⁺ ⇌ [Sc(SO₄)(H₂O)₅]⁺ + H₂O + H⁺", "what": "Loss of a proton from Sc(III) with 1 × sulfate, at a net charge of +2", "ligand": {"name": "sulfate", "as_a_neutral_molecule": "H₂SO₄", "SMILES_without_its_movable_protons,_and_with_its_donors_numbered": "[O-:1]S([O-:2])(=[O:3])=[O:4]"}, "about": "An equilibrium in water at 25 °C and infinite dilution, of the sort that decides what wet etches, cleans and polishes dissolve and keep in solution. A complex here has one central atom, and is given in its lowest form found, with whatever number of bound waters that has. Ions and ligands are crossed to fill series, so many of these species would really precipitate, polymerise or react further, or form too slowly to be seen, and none of that is considered.", "series": ["Loss of a proton from M(III) with 1 × sulfate, at a net charge of +2", "Loss of a proton from Sc(III) with 1 × L, at a net charge of +2", "Loss of a proton from Sc(III) with n × sulfate, at a net charge of +4 − 2n", "Loss of a proton from Sc(III) with 1 × sulfate, at a net charge of q"], "method": {"solvent": "There are two models of the water, both inside a continuum. The fuller one gives each solute 12 explicit outer waters, beyond any that are bound to its centre. The other has no outer waters. The continuum has no hydrogen bonds, and hydrates small or highly charged ions too weakly, so without outer waters a reaction that neutralises charge is often too favourable by many powers of ten.", "structures": "The learned potential OrbMol-v2, with a cheap continuum and corrections from DFT, searched the number of bound waters, the donors, the protons' places, the shape and the conformation. The lowest forms were then relaxed in B3LYP-D4 by PySCF, in C-PCM water with SMD's radii, with def2-SVP on H to F, def2-TZVP on heavier atoms (less the main groups' f functions), and diffuse functions on N, chalcogens and halogens. They were ranked by their free energy in ωB97M-V, the main method, less 8 kJ/mol for each bound water, which is our estimate of its gain from outer waters. The lowest was given outer waters, as were any close second and any likely form with one or two more bound waters, which may last only among outer ones. The lowest of those was then taken, by that method and the potential's vibrations, or by DFT's own where those were in doubt. It's used in every method. The model with no outer waters uses the form from which that cluster was begun, which needn't be its own lowest. Except under its clusters, a species is described below as it is with no outer waters.", "outer_waters": "The learned potential searched about 250 arrangements of the outer waters on that form, and B3LYP-D4 relaxed the whole of the likeliest cluster in which the solute keeps its protons and ligands. Its vibrations are from one-sided differences of DFT's forces, less the potential's estimate of their anharmonic error. A solute X has the chemical potential of X(H₂O)₁₂, less that of (H₂O)₁₂ at a twelfth of the liquid's concentration. One minimum so stands for the liquid's many arrangements. Bound waters may come off as it relaxes, which leaves more than 12 outer ones, and those further ones are subtracted at water's own chemical potential. The solute's conformation isn't searched again among the waters, so it may keep an inner hydrogen bond that they would really open. A free ligand, or an ion with only water's ligands, usually has the mean of two or three independent searches. Any CCSD(T) value with outer waters is ωB97M-V's, plus what CCSD(T) changes in the reaction without them, in which each proton is for this counted as H₃O⁺ less H₂O. There is none if a species has another form among the waters.", "free_energies": "All methods share the terms for nuclear motion: a rigid rotor with B3LYP-D4's unscaled harmonic vibrations, from differences of its forces, with Grimme's free-rotor entropy for modes under about 100 cm⁻¹. Small imaginary wavenumbers, which waters' nearly free turns often give, count as real. The terms include the spin's multiplicity and the symmetry number, which for a complex and its clusters is that of its donors on the nearest ideal polyhedron, halved if it's chiral and its ligand isn't. A linear complex has the whole molecule's, if that is larger. Other forms, conformers and orbital degeneracy aren't counted. Solutes are at 1 mol/L, and water is the pure liquid.", "energies": "Final energies are single points by PySCF, in the def2-TZVPD basis with density fitting, in SMD's continuum of water at 25 °C, with SMD18's radii for Br and I and at least 2 Å for each metal. Elements past Kr have def2's scalar-relativistic core potentials, and there is no other relativity, no spin–orbit coupling and no counterpoise correction. The second continuum is C-PCM, with 1.2 times the van der Waals radii (1.32 Å for H, and at least 2.4 Å for metals) and no surface tensions. The values in a vacuum are on the same structures. There most ions with two or more negative charges don't bind their last electrons, which only the basis holds in. CCSD(T) is a composite estimate of its basis limit in a vacuum, with ωB97M-V's solvation energy added: Hartree–Fock in quadruple zeta, MP2's correlation extrapolated from triple and quadruple zeta (both by PySCF), and Psi4's DLPNO-CCSD(T) less its local MP2 in triple zeta, with its normal cut-offs, but for a tight one on pairs and looser ones on triples. The bases are jun-cc-pV(n+d)Z for H, B to F and Al to Cl, cc-pwCVnZ for the d block, and aug-cc-pwCVnZ less its highest diffuse shell for the heavier p block, with core potentials from Cu on. The d block's outer cores and the heavier p block's d shells are correlated, and other cores are frozen. On 14 small reactions of ours, the local approximation was 0.014 eV (0.6% of their mean size) from canonical CCSD(T) on average, and at most 0.04 eV (3%), and bound every complex a little too weakly.", "water": "With outer waters, a water molecule's chemical potential is the step from (H₂O)₁₂ to (H₂O)₁₃, by the means of about 16 searches of each. Without them, it's that of one molecule in the continuum, at 55.34 mol/L.", "protons": "With outer waters, the proton's chemical potential is calculated, as the step from (H₂O)₁₂ to H⁺(H₂O)₁₂. Without them it isn't calculated: its hydration free energy is −1112.5 kJ/mol, which Tissandier and colleagues derived from measurements (as given by Kelly, Cramer and Truhlar, J. Phys. Chem. B 111, 408).", "properties": "Charges, spins and Wiberg's bond orders are of ωB97M-V's orbitals in SMD, in intrinsic atomic orbitals that are built on the free atoms' Hartree–Fock orbitals. The frontier levels are that calculation's too, where the lowest empty one is often a diffuse state, and the dipole is about the centre of mass.", "tests": "Of 464 species that were searched again with twice the starts, 13 came out over 14 kJ/mol lower with outer waters, which is 2.5 powers of ten in a constant, and 13 as much higher. The largest fall was 25 kJ/mol. Of 925 searches of outer waters on ions that had several, 1 ended over 25 kJ/mol above their middle one, or the lower of two. Such a stray is left out, but wouldn't be noticed in a complex with a ligand, which nearly always has only one. In 189 reactions with no outer waters, ωB97M-V/def2-QZVPPD was 2.9 kJ/mol from the main method on average (4.2% of their free energies' mean size). In 189 reactions with no outer waters, ωB97M-V by Psi4 was 0.9 kJ/mol from the main method on average (1.3% of their free energies' mean size).", "runs": "The runs below include those on rival forms, whose warnings needn't apply to the forms that are used."}, "results": [{"model": "with 12 outer waters", "equation": "[Sc(HSO₄)(H₂O)₆]²⁺ ⇌ [Sc(SO₄)(H₂O)₅]⁺ + H₂O + H⁺", "known_error": "Against 183 pKa values of complexes and oxoacids that were measured, or follow from measured constants, ωB97M-V's values with 12 outer waters were 1.6 powers of ten off on average (26% of their mean size), with a mean error of −0.3. The other methods' average misses were: PBE0-D3(BJ) 2.2, r²SCAN-D4 2.6, CCSD(T) 2.1 (on 81). Between like-charged cases that differ only in the ion or the ligand, the 1548 changes were off by 55% of their measured mean size, and 90% of the 1221 of a power of ten or more had the right sign. Within one oxidation state, the 563 changes were off by 80% of their measured mean size, and 85% of the 362 of a power of ten or more had the right sign. The check of ωB97M-V, whose marks were 2 powers of ten, 50% and 85%, was missed. For the 27 with this case's charges, the mean error was −0.4, with a standard deviation of 1.6. For the 4 with this ion, the mean error was −0.2. Too few have this ligand to give an error for those.", "scatter": "Independent searches of one solute's outer waters scatter by about 6 kJ/mol, which here is a standard deviation of about 1.4 in the value.", "pKa": {"ωB97M-V": -4.1, "PBE0-D3(BJ)": -5.6, "r²SCAN-D4": -4.9, "CCSD(T)": -4.9}, "agreement": "The 4 methods agree in sign, and span 1.5, or 37% of ωB97M-V's value. They share the structures and the model of the water, whose errors aren't in that spread."}, {"model": "with no outer waters", "equation": "[Sc(HSO₄)(H₂O)₆]²⁺ ⇌ [Sc(SO₄)(H₂O)₅]⁺ + H₂O + H⁺", "known_error": "Against 184 pKa values of complexes and oxoacids that were measured, or follow from measured constants, ωB97M-V's values with no outer waters were 3.7 powers of ten off on average (61% of their mean size), with a mean error of −1.6. The other methods' average misses were: PBE0-D3(BJ) 3.7, r²SCAN-D4 3.6, LC-ωPBE-D3(BJ) 3.8, CCSD(T) 4.3 (on 98). Between like-charged cases that differ only in the ion or the ligand, the 1583 changes were off by 91% of their measured mean size, and 87% of the 1256 of a power of ten or more had the right sign. Within one oxidation state, the 564 changes were off by 118% of their measured mean size, and 85% of the 363 of a power of ten or more had the right sign. The check of ωB97M-V, whose marks were 2 powers of ten, 50% and 85%, was missed. For the 27 with this case's charges, the mean error was −3.1, with a standard deviation of 2.6. For the 4 with this ion, the mean error was −1.9. Too few have this ligand to give an error for those.", "pKa": {"ωB97M-V": -11.1, "PBE0-D3(BJ)": -8.3, "r²SCAN-D4": -9.4, "LC-ωPBE-D3(BJ)": -9.2, "CCSD(T)": -10.3}, "agreement": "The 5 methods agree in sign, and span 2.8, or 25% of ωB97M-V's value. They share the structures and the model of the water, whose errors aren't in that spread.", "in_another_continuum": {"ωB97M-V in C-PCM": -14.9}}], "free_energy's_parts_kJ_per_mol": {"ωB97M-V energy in a vacuum": 615.2, "ωB97M-V SMD solvation": 527.1, "the protons' cited hydration": -1112.5, "B3LYP-D4 nuclear motion, with spin and symmetry": -92.9, "total with no outer waters": -63.2, "ωB97M-V change to the model with outer waters": 39.9, "total with 12 outer waters": -23.3}, "species": [{"species": "[Sc(HSO₄)(H₂O)₆]²⁺", "spin": "singlet", "coordination_number": 7, "shape": "capped octahedral", "opposite_each_other": ["H₂O and H₂O", "H₂O and sulfuryl O of HSO₄"], "bonds_to_the_centre": [{"donor": "sulfuryl O of HSO₄", "B3LYP-D4_lengths_Å": [2.099], "ωB97M-V_bond_orders": [0.47]}, {"donor": "H₂O", "B3LYP-D4_lengths_Å": [2.167, 2.183, 2.186, 2.196, 2.211, 2.282], "ωB97M-V_bond_orders": [0.38, 0.34, 0.36, 0.35, 0.34, 0.28]}], "ωB97M-V_charges_e": {"Sc": 1.5, "HSO₄": -0.69, "H₂O, on average": 0.2}, "the_ligands'_movable_protons_are_on": {"sulfuryl O": 1}, "most_positive_proton": {"on": "O", "ωB97M-V_charge_e": 0.446, "B3LYP-D4_bond_length_Å": 0.972}, "ωB97M-V_levels_eV": {"highest filled": -11.236, "lowest empty": 0.276}, "ωB97M-V_dipole_D": 30.38, "ωB97M-V_SMD_solvation_energy_kJ_per_mol": -1138.5, "CCSD_T1_diagnostic": 0.0139, "B3LYP-D4_zero_point_energy_kJ_per_mol": 471.4, "symmetry_number": 1, "searched": {"relaxations by the learned potential": 220, "constitutions ranked by DFT": 20, "forms that DFT began to relax": 9}, "other_forms": [{"form": "[Sc(HSO₄)(H₂O)₇]²⁺", "spin": "singlet", "shape": "dodecahedral", "donors": {"sulfuryl O of HSO₄": 1, "H₂O": 7}, "the_ligands'_movable_protons_are_on": {"sulfuryl O": 1}, "free_energy_above_it_with_no_outer_waters_kJ_per_mol": {"ωB97M-V": 3.5, "PBE0-D3(BJ)": 9.4, "r²SCAN-D4": 2.8, "LC-ωPBE-D3(BJ)": 9.8}}, {"form": "[Sc(HSO₄)(H₂O)₅]²⁺", "spin": "singlet", "shape": "pentagonal bipyramidal", "donors": {"sulfuryl O of HSO₄": 2, "H₂O": 5}, "the_ligands'_movable_protons_are_on": {"sulfuryl O": 1}, "free_energy_above_it_with_no_outer_waters_kJ_per_mol": {"ωB97M-V": 4.1, "PBE0-D3(BJ)": 5.4, "r²SCAN-D4": 5.8, "LC-ωPBE-D3(BJ)": 1.5}}], "B3LYP-D4_harmonic_wavenumbers_cm⁻¹": "30 42 46 111 128 133 142 164 167 178 188 198 206 209 219 232 238 240 256 275 283 287 311 312 338 346 372 379 393 403 406 415 425 528 551 555 561 580 590 597 604 612 677 760 782 818 999 1124 1233 1309 1577 1581 1582 1583 1587 1607 3367 3473 3719 3734 3735 3738 3742 3789 3791 3811 3812 3819 3820", "B3LYP-D4_atoms_Å": "Sc 0.000 0.000 0.000; O 0.406 -0.880 1.863; S 0.392 -2.234 2.497; O 1.531 -3.035 1.738; O 0.807 -2.201 3.869; O -0.877 -2.893 2.224; O 1.781 0.660 -1.082; O 0.932 1.627 1.171; O -1.734 -1.339 0.146; O 0.862 -1.986 -0.719; O -0.724 0.200 -2.050; O -1.649 1.359 0.363; H 1.005 2.510 0.771; H -1.681 0.183 -2.215; H 2.021 0.307 -1.954; H -2.071 -1.759 -0.662; H 0.236 -2.579 -1.171; H -2.535 1.170 0.014; H 2.611 0.823 -0.605; H -1.527 2.322 0.332; H 0.611 1.764 2.078; H 1.647 -1.943 -1.293; H -1.670 -2.042 0.833; H -0.315 -0.327 -2.757; H 1.435 -2.883 0.762", "forms_compared_with_outer_waters": {"about": "Each is from its own search, and as DFT left it. Their free energies are by ωB97M-V and the learned potential's vibrations, and are unsure by about 10 kJ/mol. ", "forms": [{"form": "[Sc(HSO₄)(H₂O)₆]²⁺", "spin": "singlet", "shape": "capped trigonal prismatic", "donors": {"sulfuryl O of HSO₄": 1, "H₂O": 6}, "the_ligands'_movable_protons_are_on": {"sulfuryl O": 1}, "free_energy_kJ_per_mol": 0}, {"form": "[Sc(HSO₄)(H₂O)₇]²⁺", "spin": "singlet", "shape": "dodecahedral", "donors": {"sulfuryl O of HSO₄": 1, "H₂O": 7}, "the_ligands'_movable_protons_are_on": {"sulfuryl O": 1}, "free_energy_kJ_per_mol": 8}]}, "its_clusters_with_outer_waters": [{"hydrogen_bonds_given_to_the_outer_waters": 11, "hydrogen_bonds_taken_from_them": 3, "ωB97M-V_charge_on_them_e": 0.82, "B3LYP-D4_bonds_to_the_centre_Å": {"sulfuryl O of HSO₄": [2.133], "H₂O": [2.157, 2.186, 2.189, 2.203, 2.226, 2.243]}, "ωB97M-V_chemical_potential_less_that_with_no_outer_waters_kJ_per_mol": -56.6}], "the_first_cluster's_B3LYP-D4_atoms_Å": "Sc 0.000 0.000 0.000; O -0.101 -1.196 1.763; S -0.858 -2.118 2.646; O -0.018 -3.426 2.687; O -0.902 -1.623 4.010; O -2.163 -2.427 2.073; O 2.158 -0.429 0.433; O 0.336 1.519 1.540; O -1.976 -0.853 -0.138; O 0.436 -1.755 -1.257; O 1.200 1.001 -1.586; O -1.301 1.638 -0.634; H 0.627 1.189 2.427; H 0.769 1.556 -2.288; H 2.788 0.245 0.136; H -2.457 -1.002 -1.008; H -0.226 -2.225 -1.836; H -1.807 1.490 -1.471; H 2.454 -0.685 1.347; H -0.927 2.550 -0.720; H 0.993 2.194 1.243; H 1.259 -1.666 -1.795; H -2.221 -1.566 0.488; H 1.838 0.409 -2.050; H 0.369 -3.658 1.732; O -2.356 1.352 -3.152; H -3.103 1.919 -3.399; H -1.548 1.822 -3.465; O 1.009 -3.898 0.444; H 1.961 -3.850 0.730; H 0.862 -3.110 -0.131; O 2.026 3.114 0.105; H 2.942 3.396 0.245; H 2.052 2.392 -0.558; O 3.418 -3.596 1.589; H 4.190 -3.415 1.032; H 3.265 -2.767 2.090; O 2.660 -1.038 -2.680; H 3.543 -1.258 -2.344; H 2.705 -1.168 -3.641; O -1.211 -3.234 -2.755; H -1.191 -4.045 -2.182; H -0.806 -3.492 -3.597; O 1.016 0.454 3.984; H 0.297 -0.181 4.193; H 1.129 1.005 4.773; O -3.103 -1.236 -2.479; H -2.788 -0.410 -2.905; H -2.488 -1.949 -2.757; O 0.036 2.648 -3.387; H 0.563 2.989 -4.126; H -0.055 3.387 -2.741; O -1.007 -5.272 -0.969; H -0.224 -4.987 -0.453; H -0.779 -6.147 -1.319; O -0.214 4.107 -1.089; H -0.620 4.936 -0.793; H 0.640 4.020 -0.607; O 2.996 -1.101 2.897; H 2.341 -0.571 3.415; H 3.862 -0.718 3.105"}, {"species": "[Sc(SO₄)(H₂O)₅]⁺", "spin": "singlet", "coordination_number": 7, "shape": "pentagonal bipyramidal", "opposite_each_other": ["H₂O and H₂O"], "bonds_to_the_centre": [{"donor": "sulfuryl O of SO₄", "B3LYP-D4_lengths_Å": [2.145, 2.146], "ωB97M-V_bond_orders": [0.44, 0.44]}, {"donor": "H₂O", "B3LYP-D4_lengths_Å": [2.166, 2.167, 2.202, 2.203, 2.223], "ωB97M-V_bond_orders": [0.36, 0.36, 0.34, 0.34, 0.32]}], "ωB97M-V_charges_e": {"Sc": 1.43, "SO₄": -1.42, "H₂O, on average": 0.2}, "most_positive_proton": {"on": "O", "ωB97M-V_charge_e": 0.447, "B3LYP-D4_bond_length_Å": 0.971}, "ωB97M-V_levels_eV": {"highest filled": -10.399, "lowest empty": 0.363}, "ωB97M-V_dipole_D": 30.63, "ωB97M-V_SMD_solvation_energy_kJ_per_mol": -580.6, "CCSD_T1_diagnostic": 0.0158, "B3LYP-D4_zero_point_energy_kJ_per_mol": 367.3, "symmetry_number": 2, "searched": {"relaxations by the learned potential": 220, "constitutions ranked by DFT": 28, "forms that DFT began to relax": 9}, "other_forms": [{"form": "[Sc(SO₄)(H₂O)₆]⁺", "spin": "singlet", "shape": "capped trigonal prismatic", "donors": {"sulfuryl O of SO₄": 1, "H₂O": 6}, "free_energy_above_it_with_no_outer_waters_kJ_per_mol": {"ωB97M-V": 16.1, "PBE0-D3(BJ)": 13.7, "r²SCAN-D4": 12.5, "LC-ωPBE-D3(BJ)": 18.7}}, {"form": "[Sc(SO₄)(H₂O)₇]⁺", "spin": "singlet", "shape": "square antiprismatic", "donors": {"sulfuryl O of SO₄": 1, "H₂O": 7}, "free_energy_above_it_with_no_outer_waters_kJ_per_mol": {"ωB97M-V": 27.9, "PBE0-D3(BJ)": 32.1, "r²SCAN-D4": 23.9, "LC-ωPBE-D3(BJ)": 37.4}}], "B3LYP-D4_harmonic_wavenumbers_cm⁻¹": "33 45 59 80 90 115 129 138 145 162 170 172 178 194 214 224 234 245 248 258 280 291 317 338 357 379 388 393 403 507 527 542 545 568 569 599 651 703 920 928 1128 1202 1563 1567 1570 1576 1610 3743 3744 3745 3747 3750 3822 3822 3824 3827 3828", "B3LYP-D4_atoms_Å": "Sc 0.000 0.000 0.000; O 0.493 0.773 -1.939; S -0.862 0.550 -2.608; O -1.604 -0.067 -1.425; O -0.748 -0.402 -3.702; O -1.463 1.816 -2.995; O 0.685 -0.518 2.050; O 1.062 -1.771 -0.654; O 1.832 1.195 0.260; O -1.503 -1.376 0.836; O -1.036 1.734 0.787; H 1.814 -1.717 -1.268; H 2.085 1.598 1.105; H -1.280 -2.066 1.481; H -0.718 2.215 1.569; H 1.581 -0.334 2.375; H 1.233 -2.519 -0.060; H -2.153 -1.759 0.225; H -2.006 1.773 0.806; H 0.089 -0.405 2.809; H 2.022 1.849 -0.432", "forms_compared_with_outer_waters": {"about": "Each is from its own search, and as DFT left it. Their free energies are by ωB97M-V and the learned potential's vibrations, and are unsure by about 10 kJ/mol. ", "forms": [{"form": "[Sc(SO₄)(H₂O)₅]⁺", "spin": "singlet", "shape": "pentagonal bipyramidal", "donors": {"sulfuryl O of SO₄": 2, "H₂O": 5}, "free_energy_kJ_per_mol": 0}, {"form": "[Sc(SO₄)(H₂O)₇]⁺", "spin": "singlet", "shape": "dodecahedral", "donors": {"sulfuryl O of SO₄": 1, "H₂O": 7}, "free_energy_kJ_per_mol": 2}]}, "its_clusters_with_outer_waters": [{"hydrogen_bonds_given_to_the_outer_waters": 8, "hydrogen_bonds_taken_from_them": 4, "ωB97M-V_charge_on_them_e": 0.53, "B3LYP-D4_bonds_to_the_centre_Å": {"sulfuryl O of SO₄": [2.202, 2.209], "H₂O": [2.106, 2.182, 2.189, 2.203, 2.216]}, "ωB97M-V_chemical_potential_less_that_with_no_outer_waters_kJ_per_mol": -32.7}], "the_first_cluster's_B3LYP-D4_atoms_Å": "Sc 0.000 0.000 0.000; O 0.198 0.829 -2.031; S -0.903 0.035 -2.718; O -1.386 -0.780 -1.533; O -0.370 -0.816 -3.767; O -1.954 0.937 -3.191; O 0.754 0.063 2.083; O 1.624 -1.255 -0.473; O 1.178 1.830 0.168; O -0.946 -1.772 0.905; O -1.683 1.231 0.666; H 2.475 -0.874 -0.841; H 1.430 2.122 1.056; H -0.979 -1.870 1.868; H -1.511 1.612 1.564; H 0.923 -0.774 2.588; H 1.844 -2.062 0.075; H -1.817 -2.091 0.551; H -2.559 0.759 0.758; H 0.201 0.640 2.663; H 0.942 2.646 -0.365; O -3.956 -0.093 1.109; H -3.879 -0.935 0.593; H -4.803 0.307 0.862; O 0.445 3.913 -1.294; H 0.498 4.771 -0.848; H -0.525 3.720 -1.379; O -2.167 3.119 -1.394; H -2.171 2.451 -2.112; H -2.085 2.567 -0.587; O 3.826 -0.195 -1.505; H 4.329 0.276 -0.824; H 3.463 0.514 -2.096; O 3.187 -2.118 5.275; H 3.612 -1.246 5.310; H 3.912 -2.734 5.085; O 2.578 1.605 -3.134; H 1.678 1.396 -2.793; H 2.721 2.535 -2.901; O -1.107 1.645 3.272; H -1.847 1.062 3.589; H -1.079 2.417 3.855; O -4.562 -4.604 -0.961; H -5.458 -4.645 -0.589; H -4.122 -5.400 -0.623; O 1.237 -2.246 3.385; H 1.935 -2.201 4.089; H 0.464 -2.658 3.801; O -3.145 -0.060 3.763; H -3.487 -0.154 2.843; H -2.840 -0.945 4.012; O -3.285 -2.283 -0.297; H -2.878 -1.910 -1.102; H -3.734 -3.129 -0.544; O 2.077 -3.381 1.040; H 3.011 -3.626 1.123; H 1.812 -3.051 1.933"}], "run_times": ["a search by a learned potential (OrbMol-v2, with a cheap continuum), with single points and forces by B3LYP-D4 in C-PCM water in PySCF, 2 runs (27 to 28 atoms): 715 to 746 s each on 16 vCPUs (AMD EPYC, Intel Xeon).", "relaxation of the likeliest forms by B3LYP-D4 in C-PCM water, in PySCF, 2 runs (27 to 28 atoms): 836 to 1,123 s each on 16 vCPUs (AMD EPYC).", "a search by a learned potential (OrbMol-v2, with a cheap continuum), with single points by B3LYP-D4 in C-PCM water in PySCF (3 atoms): 18 s on 8 vCPUs (AMD EPYC).", "relaxation of the likeliest forms by B3LYP-D4 in C-PCM water, in PySCF (3 atoms): 17 s on 4 vCPUs (AMD EPYC).", "vibrations by B3LYP-D4 in C-PCM water, in PySCF (3 atoms): 5 s on 4 vCPUs (AMD EPYC).", "def2-TZVPD single points in PySCF, in four functionals in SMD water, and in ωB97M-V also in C-PCM and a vacuum, 6 runs (3 to 25 atoms): 11 to 1,602 s each on 4 vCPUs (AMD EPYC, Intel Xeon).", "def2-TZVPD single points in PySCF, in four functionals in SMD water, and in ωB97M-V also in C-PCM and a vacuum, 3 runs (27 to 28 atoms): 607 to 723 s each on 8 vCPUs (AMD EPYC, Intel Xeon).", "vibrations by B3LYP-D4 in C-PCM water, in PySCF, 6 runs (21 to 28 atoms): 513 to 1,415 s each on 16 vCPUs (AMD EPYC).", "a search of outer waters by a learned potential (OrbMol-v2, with a cheap continuum), 4 runs (57 to 64 atoms): 1,496 to 1,961 s each on 32 vCPUs (AMD EPYC).", "relaxation with outer waters by B3LYP-D4 in C-PCM water, in PySCF, 3 runs (61 to 64 atoms): 746 to 1,835 s each on 32 vCPUs (AMD EPYC).", "def2-TZVPD single points in PySCF, in three functionals in SMD water, 4 runs (57 to 64 atoms): 973 to 1,454 s each on 32 vCPUs (AMD EPYC).", "vibrations with outer waters by B3LYP-D4 in C-PCM water, in PySCF, 6 runs (57 to 61 atoms): 1,843 to 7,192 s each on 32 vCPUs (AMD EPYC).", "relaxation with outer waters by B3LYP-D4 in C-PCM water, in PySCF (57 atoms): 2,520 s on 16 vCPUs (AMD EPYC)."]}